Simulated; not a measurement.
{"formula": "Y4SbS2", "space_group": "Cmcm", "property": "plasma frequency and Fermi velocity", "method": {"name": "r²SCAN", "program": "The DFT code and BoltzTraP2 26.3.1", "known_error": "In our tests on 28 metals, its plasma frequencies missed the measured ones by 13% in the median and were mostly too high, most of all in the magnets Fe and FeSn, at 1.7 and 2.6 times the measured."}, "notes": ["BoltzTraP2 interpolated the bands from 124 irreducible k-points. The sums over the Fermi surface are at 300 K, without spin–orbit coupling. The plasma frequency is Drude's, unscreened. All electrons are taken to have one mean free path λ, which isn't calculated. Correlations that make electrons heavier are left out."], "values": {"plasma_frequency_eV": 2.17, "rms_fermi_velocity_1e5_m_per_s": 3.83, "resistivity_times_mean_free_path_1e-16_ohm_m2": 41.9, "lowest_plasma_frequency_eV": 1.72, "highest_plasma_frequency_eV": 2.59, "resistivity_times_mean_free_path_along_best_axis_1e-16_ohm_m2": 32.1, "resistivity_times_mean_free_path_along_worst_axis_1e-16_ohm_m2": 61.3}, "structure": {"cell": {"a": 4.055, "b": 12.889, "c": 13.283}, "sites": [["Y", "4a", 0, 0, 0], ["Y", "4c", 0, 0.4339, 0.25], ["Y", "8f", 0, 0.2653, 0.6152], ["Sb", "4c", 0, 0.1103, 0.25], ["S", "8f", 0, 0.3675, 0.0596]], "relaxed_in": "r²SCAN", "starting_structure": "a calculated one from the Alexandria database"}, "ground_state": {"method": "r²SCAN", "program": "dft", "energy_above_hull_meV_per_atom": 10, "magnetic_order": "none"}, "notes_on_the_results": {"notes": ["The plasma frequency is 2.59 eV along a, 2.10 along b and 1.72 along c, with a root mean square of 2.17. On their own k-mesh, these sums have 0.30 states per eV and atom at the Fermi level.", "The resistivity times λ is 32.1 × 10⁻¹⁶ Ω m² along a, 41.5 along b and 61.3 along c, with a harmonic mean of 41.9."]}, "run_times": {"this_property": ["r²SCAN single point with band energies, 3 runs (14 atoms, 180 k-points): from 13 s (bands at 54 k-points) to 21 s (bands at 320 k-points) on 16 vCPUs (AMD EPYC), summing to 50 s.", "BoltzTraP2, band interpolation and Boltzmann transport, 2 runs (14 atoms, 6 bands): 3 s (54 irreducible k-points) and 3 s (124 irreducible k-points) on 4 vCPUs (AMD EPYC).", "Together these used 14 vCPU-minutes."]}}